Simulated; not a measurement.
{"formula": "TiTaCo", "space_group": "Fddd", "property": "magnetic ground state among collinear orders", "method": {"name": "r²SCAN", "program": "dft", "known_error": "On metals with no moment on V to Ni or in an f shell in our tests, it told rightly whether a magnet has a net moment or is an antiferromagnet in 4 of 7, gave moments to 7 of 18 that have no magnetic order, and made weak magnets' moments several times too large. Its competing phases and elements may have used any of our builds. Put on one zero, their energies agreed within 0.13 meV per atom in nine of ten, but about one magnetic run in fifty ended in another state."}, "notes": ["The moments are spins alone, and a site's is that within a sphere whose radius is about 0.4 of its atom's shortest bond.", "The values with spin–orbit coupling rest on a further run, with no atom moved and the spins started along c. All the others leave it out.", "The polarisation is averaged over about 0.1 eV.", "r²SCAN puts the magnetic metals Cr, Fe and Co too low in energy beside many of their compounds, so one that has been made can seem unstable, most of all where that element is among its competing phases."], "caution": "Some of these results are doubtful; see the notes after them.", "values": {"magnetic_order": "ferromagnetic", "kind_of_order_is_decided_in_this_method": false, "net_moment_μB_per_formula_unit": 0.3, "magnetisation_T": 0.077, "site_moments_μB": {"Ti": 0.34, "Ta": -0.08, "Co": -0.07}, "spin_polarisation_at_fermi_level_percent": 3, "with_spin_orbit": {"sizes_of_spin_moments_μB": {"Ti": 0.36}, "net_spin_moment_μB_per_formula_unit": 0.35}, "without_it_on_the_same_k_points": {"sizes_of_spin_moments_μB": {"Ti": 0.36}, "net_spin_moment_μB_per_formula_unit": 0.35}, "list_of_orders": [{"order": "parallel spins", "energy_meV_per_magnetic_atom": 0}, {"order": "spins opposed in all of the Ti–Ti pairs at 2.79 Å (0.2 μB on Ti)", "energy_meV_per_magnetic_atom": 4.9}, {"order": "no moments", "energy_meV_per_magnetic_atom": 7.7}]}, "structure": {"origin_choice": 2, "cell": {"a": 4.832, "b": 8.683, "c": 17.14}, "sites": [["Ti", "16g", 0.125, 0.125, 0.0436], ["Ta", "16f", 0.125, 0.4573, 0.125], ["Co", "16g", 0.125, 0.125, 0.5012]], "relaxed_in": "r²SCAN", "starting_structure": "a calculated one from the Alexandria database"}, "ground_state": {"method": "r²SCAN", "program": "dft", "energy_above_hull_meV_per_atom": 123}, "notes_on_the_results": {"notes": ["By their coarse meshes of k-points, the list's energies can be several meV off.", "Another structure of this formula, one from Alexandria in space group Fmmm, lies 13 meV per atom below the crystal.", "The magnetic order is undecided, since the lowest states are too close to rank with confidence. The values are for one of them. DFT often gives a metal weak moments that the real one lacks, so this one's may not be real.", "This is the lowest state found from ten collinear starts. The list's distances and energies, per Ti, are from rougher runs with fewer k-points, on the structure relaxed from parallel spins. With the two compared states relaxed and with the full k-points, the best other state lies 3.8 meV per Ti higher."]}}